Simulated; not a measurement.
{"formula": "W3MoTe2Se6", "space_group": "P-6m2", "property": "lattice thermal conductivity", "of": {"temperature_K": 600}, "method": {"name": "the phonons' Boltzmann equation with three-phonon, four-phonon and isotope scattering, and wave-like tunnelling between branches, on forces from r²SCAN+rVV10", "program": "The DFT code, phono3py 4.13 and FourPhonon 1.3, with our own scripts for the force constants", "known_error": "In our test of r²SCAN+rVV10 near 300 K on 14 crystals of layers or chains, and none of molecules, it was typically a factor of 1.4 from the measured value, and mostly too high."}, "notes": ["W and Mo are ordered here on sites with like surroundings, over which a real sample may mix them at random. The conductivity is the ordered model's. Scattering by disorder is left out, so the disordered alloy's may be several times lower, above all where it mixes unlike masses.", "The conductivity is a mean over directions, for the perfect lattice as it is at 0 K, whether or not that survives to this temperature.", "The force constants were fitted to the forces in 90 randomly displaced supercells, with Born charges found by perturbation theory with r²SCAN.", "Across weak bonds the value is the least sure: in three layered crystals, other random supercells moved it by 11 to 24%, and the ratio of the best direction to the worst by up to 37%.", "The strongest bonds set the cubic forces' share, which says little of a loosely held atom.", "The carriers' medians are weighted by the heat that each mode carries, and that of the free path needn't be the product of the other two. These medians follow whichever modes still carry the heat, so more scattering can raise them.", "The carriers' speed along a direction is only its part that way, and the figures that name no direction are of the mean.", "Branches are counted from the lowest at each wavevector.", "The phonons' mesh has 675 wavevectors, and a listed mode's share of the heat is that of all its equivalent wavevectors together. The modes nearest Γ also stand for the longer waves that the mesh misses, so their shares, and those of the lowest frequencies, depend on the mesh.", "The grains' walls are taken to scatter every phonon. The values by axis within one grain include tunnelling.", "An element's sites are numbered in the order in which the structure lists them.", "Wavevectors q are in the reciprocal axes of the conventional cell.", "The values leave out spin–orbit coupling.", "The remaining notes are on the crystal's structure and ground state.", "The ground state's two gaps alone don't show whether spin–orbit coupling has inverted the bands.", "Without spin–orbit coupling, a narrow gap in r²SCAN+rVV10 of a compound of Sb, Te, Hg or Tl can be too wide as well as too narrow.", "With spin–orbit coupling a gap in r²SCAN+rVV10 is usually too narrow, unless the bands are inverted, so it needn't be nearer the real one than the gap without."], "caution": "Some of these results are doubtful; see the notes after them.", "structure": {"cell": {"a": 3.357, "c": 26.837}, "sites": [["W", "1a", 0, 0, 0], ["W", "2h", "1/3", "2/3", 0.2573], ["Mo", "1b", 0, 0, 0.5], ["Te", "2h", "1/3", "2/3", 0.0698], ["Se", "2g", 0, 0, 0.196], ["Se", "2g", 0, 0, 0.3186], ["Se", "2h", "1/3", "2/3", 0.4389]], "relaxed_in": "r²SCAN+rVV10", "starting_structure": "a calculated one from the Alexandria database"}, "values": {"conductivity_W_per_m_K": 14, "conductivity_by_axis_W_per_m_K": {"a": 21, "b": 21, "c": 0.44}, "isotopically_pure_conductivity_W_per_m_K": 15, "conductivity_in_100_nm_grains_W_per_m_K": 8.4, "conductivity_by_axis_within_one_100_nm_grain_W_per_m_K": {"a": 12, "b": 12, "c": 0.23}, "frequency_below_which_heat_is_carried_in_100_nm_grains_cm-1": {"50%": 76, "90%": 120}, "percent_of_heat_by_the_lowest_three_branches_in_100_nm_grains": 23, "lattice_thermal_diffusivity_mm2_per_s": 7.6, "isochoric_heat_capacity_MJ_per_m3_K": 1.86, "heat_carriers": {"median_free_path_nm": 58, "median_speed_km_per_s": 2.5, "median_lifetime_ps": 22, "percent_of_heat_capacity_that_carries_half_the_heat": 3.6}, "heat_carriers_along_the_best_direction": {"median_speed_km_per_s": 2.1, "median_lifetime_ps": 21, "percent_of_heat_capacity_that_carries_half_the_heat": 2.3}, "heat_carriers_along_the_worst_direction": {"median_speed_km_per_s": 1.3, "median_lifetime_ps": 77, "percent_of_heat_capacity_that_carries_half_the_heat": 0.03}, "frequency_below_which_heat_is_carried_cm-1": {"50%": 67, "90%": 110}, "percent_of_heat_by_frequency_cm-1": {"0 to 40": 25, "40 to 60": 20, "60 to 80": 21, "80 to 100": 18, "100 to 120": 11, "120 to 140": 2, "over 140": 3}, "percent_of_heat_by_branch": {"1": 7, "2": 8, "3": 8, "4": 8, "5": 6, "6": 7, "7 to 36": 56}, "modes_that_carry_the_most_heat": [{"branch": 8, "at": "q = (1/15, 0, 1/3)", "equivalent_wavevectors": 12, "frequency_cm-1": 35, "speed_km_per_s": 4.0, "lifetime_ps": 66, "percent_of_heat": 4.1}, {"branch": 8, "at": "q = (1/15, 0, 0)", "equivalent_wavevectors": 6, "frequency_cm-1": 35, "speed_km_per_s": 4.2, "lifetime_ps": 65, "percent_of_heat": 2.6}, {"branch": 10, "at": "q = (1/15, 0, 1/3)", "equivalent_wavevectors": 12, "frequency_cm-1": 37, "speed_km_per_s": 4.0, "lifetime_ps": 46, "percent_of_heat": 1.9}, {"branch": 12, "at": "q = (1/15, 0, 1/3)", "equivalent_wavevectors": 12, "frequency_cm-1": 43, "speed_km_per_s": 4.1, "lifetime_ps": 40, "percent_of_heat": 1.9}, {"branch": 3, "at": "q = (1/15, 0, 1/3)", "equivalent_wavevectors": 12, "frequency_cm-1": 23, "speed_km_per_s": 2.7, "lifetime_ps": 57, "percent_of_heat": 1.5}, {"branch": 10, "at": "q = (2/15, 1/15, 1/3)", "equivalent_wavevectors": 24, "frequency_cm-1": 83, "speed_km_per_s": 3.1, "lifetime_ps": 26, "percent_of_heat": 1.4}, {"branch": 11, "at": "q = (2/15, 1/15, 1/3)", "equivalent_wavevectors": 24, "frequency_cm-1": 83, "speed_km_per_s": 3.1, "lifetime_ps": 26, "percent_of_heat": 1.4}, {"branch": 10, "at": "q = (2/15, 0, 1/3)", "equivalent_wavevectors": 12, "frequency_cm-1": 67, "speed_km_per_s": 3.7, "lifetime_ps": 40, "percent_of_heat": 1.4}], "heat_capacity_weighted_anharmonic_linewidth_percent_of_frequency": 0.61, "cubic_forces_at_classical_thermal_displacements_percent_of_harmonic": 18, "four_phonon_percent_of_heat_carrying_phonons_scattering": 5, "tunnelling_percent_of_conductivity": 0}, "ground_state": {"method": "r²SCAN+rVV10", "program": "dft", "energy_above_hull_meV_per_atom": 45, "magnetic_order": "none"}, "notes_on_the_results": {"notes": ["The conductivity would be 7% higher without four-phonon scattering, and 15% lower in the relaxation-time approximation.", "Our own correction for the longest sound waves, which phono3py's mesh samples poorly, gives 5% of the conductivity.", "By the fitted force constants, the lowest optical mode at Γ is 16 cm⁻¹, moving the atoms mostly perpendicular to c, with 54% of its kinetic energy on W (54% on W2) and 46% on Se (23% on Se2 and 23% on Se1); and the lowest mode of the waves that double the cell, at A, is 8 cm⁻¹, moving the atoms mostly perpendicular to c, with 47% of its kinetic energy on W (24% on W2 and 23% on W1), 32% on Te and 21% on Se (10% on Se1 and 10% on Se2). Under 40 cm⁻¹ the fit can be off by tens of cm⁻¹, and can hide a weak instability. A mode can be low because its atoms are heavy, so these shares needn't show which atom is held most loosely.", "In its harmonic spectrum, by frozen waves, a mode at Γ or on the zone's boundary is too soft, beside the calculation's noise, to be sure of its frequency or that it's real.", "The remaining notes are on the crystal's structure and ground state.", "Another structure of this formula, one from the Materials Project in space group P-6m2 too but with its atoms arranged differently, lies 20 meV per atom below the crystal."]}, "run_times": {"this_property": ["Drawing of randomly displaced supercells: 3 s on 4 vCPUs (AMD EPYC).", "r²SCAN+rVV10 single point, 94 runs: from 7 s (36 atoms, 9 k-points) to 57 s (60 atoms, 6 k-points) on 16 vCPUs, summing to 31 min.", "r²SCAN DFPT permittivity and Born charges with their ground state (12 atoms, 242 k-points, further k-points of its own for the field's response): 2.5 min on 16 vCPUs (Intel Xeon).", "phono3py and FourPhonon, phonon Boltzmann transport with three-phonon scattering and randomly sampled four-phonon processes, after a fit of force constants to given forces (12 atoms, 675 three-phonon q-points): 3.0 min on 16 vCPUs (Intel Xeon).", "Together these used 9.8 vCPU-hours."]}}